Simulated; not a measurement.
{"formula": "Cs3AgMg2Br8", "space_group": "P-3m1", "property": "spin–orbit splittings at the band edges", "method": {"name": "r²SCAN with spin–orbit coupling", "program": "dft", "known_error": "In our tests on 11 semiconductors with no atom heavier than tellurium, r²SCAN's split-off energies were typically 5% under the measured ones (in Carrier and Wei, arXiv:cond-mat/0403409), while its gaps are usually too narrow, and its spin splittings have had only one test against measurement (Sakano et al., arXiv:1205.3005)."}, "notes": ["The bands, and so the gap, were made self-consistent with spin–orbit coupling, with no atom moved.", "The crystal has an inversion, which with time reversal keeps every level twofold, so no band's spins are split.", "The remaining notes are on the crystal's structure and ground state.", "r²SCAN+rVV10 puts Cu's and Ag's filled d levels too high, so such a compound's gap is typically 1 to 2 eV too narrow, and can close."], "values": {"r²SCAN_gap_without_the_coupling_eV": 3.74, "r²SCAN_gap_with_the_coupling_eV": 3.65, "valence_top_at": "A", "conduction_bottom_at": "Γ", "valence_spin_splitting_meV": 0, "valence_spin_splitting_coefficient_α_eV_Å": 0, "conduction_spin_splitting_meV": 0, "conduction_spin_splitting_coefficient_α_eV_Å": 0}, "structure": {"cell": {"a": 7.634, "c": 9.975}, "sites": [["Cs", "1a", 0, 0, 0], ["Cs", "2d", "1/3", "2/3", 0.3815], ["Ag", "1b", 0, 0, 0.5], ["Mg", "2d", "1/3", "2/3", 0.7929], ["Br", "2d", "1/3", "2/3", 0.0364], ["Br", "6i", 0.163, 0.837, 0.6854]], "relaxed_in": "r²SCAN+rVV10", "starting_structure": "a calculated one from the Alexandria database"}, "ground_state": {"method": "r²SCAN+rVV10", "program": "dft", "energy_above_hull_meV_per_atom": 59, "magnetic_order": "none"}, "notes_on_the_results": {"notes": ["Without the coupling, neither edge is a threefold level that lies clear of the other bands, so no split-off energy is given."]}, "run_times": {"this_property": ["r²SCAN single point, 2 runs (14 atoms): 11 s (18 k-points) and 19 s (100 k-points) on 4 vCPUs (Intel Xeon).", "r²SCAN single point with band energies, 2 runs (14 atoms, 18 k-points): 15 s (bands at 6 k-points) and 23 s (bands at 24 k-points) on 4 vCPUs (Intel Xeon).", "r²SCAN+SOC single point with band energies (14 atoms, 18 k-points, with a search for the band edges over many further k-points): 17 s on 16 vCPUs (Intel Xeon).", "Together these used 9.1 vCPU-minutes."]}}